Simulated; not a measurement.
{"formula": "YInSe3", "space_group": "R3m", "property": "orbital make-up of the electronic states", "method": {"name": "r²SCAN+rVV10, with Löwdin's projections of the states", "program": "our DFT code", "known_error": "In our tests on 61 crystals, our DFT code and VASP agreed within 0.05 eV on a centre and 1 point on a share nine times in ten, but another choice of orbitals often changes a share by 10 to 60% of itself, and typically moves a centre by 0.1 eV, or by 0.3 for an early metal's d and 0.7 for a metal's p."}, "notes": ["Our DFT code projects the states on free atoms' orbitals, made orthogonal by Löwdin's method, and our own script averages over energy, so counts and shares are approximate.", "A shell's centre is the mean energy of the middle 80% of its filled states, over all its element's atoms, and its marks are the means around their 10% and 90% points. Its count includes its share of the bonds, so a formally empty shell has one too.", "Energies are from the valence-band top, and states are counted down to −17 eV. A shell may have gaps between its marks, so its centre is a mean and needn't be a level. Weight in a distant band can pull a mark far out, and the centre too.", "The shares of the highest filled and the lowest empty state are means over any states that are degenerate with them. Those within 0.3 eV can differ, since a flatter band nearby can outweigh that state.", "The rest of the states lies in shells that aren't named, such as most elements' outer s, or in no orbital, as between the atoms. Most metals' empty p shells aren't projected on, so their neighbours' counts and shares take in part of that weight.", "The d shell of Y is wide enough to take in part of the neighbours' states, so its weight in the filled states can be too high.", "These states are calculated without spin–orbit coupling, which would split In 5p and Se 4p."], "caution": "The crystal's structure or ground state is in some doubt; see the notes after the results.", "values": {"filled_shells": {"Y 4d": {"electrons_per_atom": 1.8, "centre_eV": null, "lower_mark_eV": null, "upper_mark_eV": -0.7}, "In 5s": {"electrons_per_atom": 1.0, "centre_eV": -6.2, "lower_mark_eV": -12.4, "upper_mark_eV": -4.1}, "In 5p": {"electrons_per_atom": 1.5, "centre_eV": null, "lower_mark_eV": null, "upper_mark_eV": -1.8}, "Se 4p": {"electrons_per_atom": 4.6, "centre_eV": -1.94, "lower_mark_eV": -4.2, "upper_mark_eV": -0.6}}, "shares_within_0.3_eV_of_the_valence_band_top_percent": {"Se 4p": 91, "Y 4d": 6, "In 5p": 1, "the rest": 2}, "shares_within_0.3_eV_of_the_conduction_band_bottom_percent": {"In 5s": 39, "Se 4p": 32, "In 5p": 9, "Y 4d": 5, "the rest": 16}, "shares_of_the_highest_filled_state_percent": {"Se 4p": 96, "Y 4d": 2, "the rest": 1}, "shares_of_the_lowest_empty_state_percent": {"In 5s": 41, "Se 4p": 28, "In 5p": 8, "Y 4d": 5, "the rest": 18}}, "structure": {"cell": {"a": 4.14, "c": 29.108}, "sites": [["Y", "3a", 0, 0, 0], ["In", "3a", 0, 0, 0.4784], ["Se", "3a", 0, 0, 0.1835], ["Se", "3a", 0, 0, 0.3912], ["Se", "3a", 0, 0, 0.6182]], "relaxed_in": "r²SCAN+rVV10", "starting_structure": "a calculated one from the Alexandria database"}, "ground_state": {"method": "r²SCAN+rVV10", "program": "our DFT code", "energy_above_hull_meV_per_atom": 27, "magnetic_order": "none"}, "notes_on_the_results": {"notes": ["Part of Y 4d lies far down, among the s bands, which pull its lower mark down to −10.5 eV, and can pull its centre too, which comes out at −2.52 eV, so neither is given as a value.", "Part of In 5p lies far down, among the s bands, which pull its lower mark down to −12.8 eV, and can pull its centre too, which comes out at −5.31 eV, so neither is given as a value.", "The remaining notes are on the crystal's structure and ground state.", "At its size, the gap in r²SCAN+rVV10 is typically 20 to 40% too narrow, by our tests, and can be under half the real one."]}, "run_times": {"this_property": ["Our DFT code, r²SCAN+rVV10 single point with density of states (5 atoms, 7×7×7 k-mesh, 16×16×16 k-mesh for the density of states): 26 s on 16 vCPUs (AMD EPYC)."]}}